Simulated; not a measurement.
{"formula": "Ca4Ag2Zn", "space_group": "R-3m", "property": "relaxed structure and formation energy", "method": {"name": "r²SCAN", "program": "dft", "known_error": "On alloys and other crystals with few anions or none in our tests, it missed measured formation enthalpies by 0.05 eV per atom and volumes by 1.5% on average. Its competing phases and elements may have used any of our builds. Put on one zero, their energies agreed within 0.13 meV per atom in nine of ten, but about one magnetic run in fifty ended in another state."}, "notes": ["A learned potential took the relaxation's first steps, and DFT finished it. No distortion of lower symmetry was looked for, except any that an order of spins or orbitals brings, so the crystal may be unstable against one.", "The hull is built from a list of measured and predicted phases of these elements, in the same method. Most of those were relaxed by a learned potential and then loosely by DFT, which in a few left the potential's cell as it was.", "In our tests the cohesive energies of 22 transition metals missed by 0.4 eV per atom on average, and a compound carries its elements' errors in proportion.", "The states at the Fermi level are averaged over about 0.1 eV.", "A label such as Ca1 counts that element's sites, in the structure's order.", "The formation energy is relative to fcc Ca, fcc Ag and hcp Zn.", "Our list of phases has no other structure of this formula, so none was compared."], "structure": {"cell": {"a": 5.213, "c": 25.081}, "sites": [["Ca", "6c", 0, 0, 0.1248], ["Ca", "6c", 0, 0, 0.3753], ["Ag", "6c", 0, 0, 0.2521], ["Zn", "3a", 0, 0, 0]], "relaxed_in": "r²SCAN", "before_relaxation": {"source": "a calculated one from the Alexandria database", "space_group": "R-3m", "cell": {"a": 5.218, "c": 25.552}, "sites": [["Ca", "6c", 0, 0, 0.1252], ["Ca", "6c", 0, 0, 0.3753], ["Ag", "6c", 0, 0, 0.251], ["Zn", "3a", 0, 0, 0]]}}, "values": {"formation_energy_eV_per_atom": -0.196, "energy_above_hull_meV_per_atom": 69, "cohesive_energy_eV_per_atom": 2.42, "band_gap_eV": 0.0, "states_at_fermi_level_per_eV_per_atom": 0.94, "unenhanced_sommerfeld_coefficient_mJ_per_K2_per_mol_of_atoms": 2.21, "density_g_per_cm3": 3.73, "volume_Å3_per_atom": 28.11, "magnetic_order": "none", "dimensions_of_bonding": 3, "is_polar": false, "nearest_neighbours_Å": {"Ca–Ag": 3.09, "Ca–Zn": 3.13}, "neighbours": {"Ca1": "1 Zn at 3.13 Å, 4 Ag (1 at 3.19 and 3 at 3.20 Å) and 6 Ca (3 at 3.66 and 3 at 3.67 Å)", "Ca2": "4 Ag (1 at 3.09 and 3 at 3.17 Å), 3 Zn at 3.19 Å and 6 Ca (3 at 3.66 and 3 at 3.67 Å)", "Ag": "8 Ca at 3.09 to 3.20 Å", "Zn": "8 Ca (2 at 3.13 and 6 at 3.19 Å)"}, "shortest_distances_of_other_pairs_Å": {"Ag–Zn": 3.63}, "lowest_mixture_of_other_formulas": [{"formula": "Ca5Ag3", "space_group": "I4/mcm", "share_of_atoms": 0.653, "formation_energy_eV_per_atom": -0.257, "structure_is_from": "the Materials Project"}, {"formula": "CaZn2", "space_group": "Imma", "share_of_atoms": 0.184, "formation_energy_eV_per_atom": -0.318, "structure_is_from": "the Materials Project"}, {"formula": "Ca5Ag2Zn", "space_group": "I4/mcm", "share_of_atoms": 0.163, "formation_energy_eV_per_atom": -0.237, "structure_is_from": "Alexandria"}], "energy_above_that_mixture_meV_per_atom": 69}, "notes_on_the_results": {"notes": ["No lower state came from starting with parallel spins."]}, "run_times": {"relaxation_and_ground_state": ["The learned potential PET-MAD, first guess at the structure, which DFT may not use (7 atoms): 11 s on 4 vCPUs (AMD EPYC).", "r²SCAN single point, 5 runs (7 atoms): from 7 s (196 k-points, light settings) to 20 s (196 k-points, spin-polarised, light settings) on 4 vCPUs (AMD EPYC), summing to 68 s.", "r²SCAN relaxation (7 atoms, 196 k-points, 5 steps): 15 s on 4 vCPUs (Intel Xeon).", "r²SCAN relaxation (7 atoms, 500 k-points, 5 steps): 11 s on 16 vCPUs (Intel Xeon).", "r²SCAN single point with band energies (7 atoms, 256 k-points, bands at 150 k-points): 8 s on 16 vCPUs (AMD EPYC).", "Together these used 11 vCPU-minutes."]}}